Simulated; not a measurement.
{"formula": "NdPt2Ge2", "space_group": "I4/mmm", "property": "Bader charges", "method": {"name": "r²SCAN, with Bader's analysis of the density", "program": "our DFT code", "known_error": "In our tests on ten compounds of lanthanides with 4f in the core, our DFT code's charge on the lanthanide was 0.03 to 0.08 e higher than VASP's, and no other element's differed by more."}, "notes": ["A Bader charge is not an oxidation state: in a salt it's usually smaller, and in an alloy it also counts how the atoms share the space.", "Our own script averages the atoms' charges, and gives any maximum of the density on a bond between two like atoms of a non-metal or metalloid to those atoms.", "Electrons between the atoms, as in an electride, count as an atom's unless the density has a maximum there.", "The values leave out spin–orbit coupling.", "The remaining notes are on the crystal's structure and ground state.", "A real form can lie above another if it is made at high pressure or temperature. DFT can also misrank two forms, as r²SCAN puts rutile above anatase, and hcp Co above bcc.", "Nd is calculated as trivalent, with its 4f electrons held in the core, so their moment and levels are left out. Its PAW file is pslibrary's, regenerated with an added f projector that was set by agreement with VASP.", "The ground state's values with spin–orbit coupling are our DFT code's without it, plus the changes that VASP finds in r²SCAN, since our DFT code can't add it with our PAW files that hold 4f electrons in the core."], "structure": {"cell": {"a": 4.369, "c": 10.006}, "sites": [["Nd", "2a", 0, 0, 0], ["Pt", "4d", 0, 0.5, 0.25], ["Ge", "4e", 0, 0, 0.375]], "relaxed_in": "r²SCAN", "starting_structure": "a calculated one from the Materials Project"}, "values": {"mean_charges_e": {"Nd": 1.68, "Pt": -0.95, "Ge": 0.11}, "mean_basin_volumes_Å3": {"Nd": 19.5, "Pt": 21.7, "Ge": 16.3}}, "ground_state": {"method": "r²SCAN", "program": "our DFT code", "energy_above_hull_meV_per_atom": 101, "magnetic_order_without_4f_moments": "none"}, "notes_on_the_results": {"notes": ["The remaining notes are on the crystal's structure and ground state.", "The crystal lies 101 meV per atom above another structure of this formula, one built by analogy with a form of LaPt₂Ge₂, in space group P2_1/c."]}, "run_times": {"this_property": ["Our DFT code, r²SCAN single point with Bader charges (5 atoms, 972 k-points): 20 s on 4 vCPUs (AMD EPYC)."]}}